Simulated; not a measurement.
{"formula": "SrCaN4", "space_group": "C2", "property": "dielectric response", "method": {"name": "PBEsol perturbation theory, at 0 K", "program": "dft", "known_error": "In our tests of PBEsol on magnetic insulators, nearly all with a U, the electronic permittivity was typically 17% above the measured one (17 crystals, whose mean errors ran from 5 to 40%), and the static one typically 15% off, mostly too high, and at worst by about 43% (19, many measured at room temperature)."}, "notes": ["HSE06, or a U, can also open a gap in a crystal that is really a metal, and an insulator's response then doesn't apply to it."], "caution": "Some of these results are doubtful; see the notes after them.", "structure": {"cell": {"a": 6.417, "b": 4.1, "c": 6.689, "beta": 105.2}, "sites": [["Sr", "2a", 0, 0, 0], ["Ca", "2b", 0, 0.6057, 0.5], ["N", "4c", 0.1999, 0.1756, 0.6834], ["N", "4c", 0.2022, 0.4455, 0.2113]], "relaxed_in": "r²SCAN", "starting_structure": "a calculated one from the Open Quantum Materials Database"}, "values": {"static_permittivity": null, "electronic_permittivity": null, "ionic_permittivity": null, "refractive_index": null, "principal_refractive_indices": null, "birefringence": null, "reflectance_below_the_gap": null, "electronic_polarisability_Å3_per_formula_unit": null, "static_permittivity_tensor": null, "electronic_permittivity_tensor": null, "born_charges_e": null, "infrared_active_frequencies_cm-1": null, "permittivity_that_each_adds": null, "other_optical_frequencies_cm-1": null, "highest_polar_longitudinal_frequency_cm-1": null}, "ground_state": {"method": "r²SCAN", "program": "dft", "energy_above_hull_meV_per_atom": 27, "magnetic_order": "antiferromagnetic"}, "notes_on_the_results": {"notes": ["No permittivity is given. In r²SCAN the gap is under 0.3 eV, so the crystal was relaxed again in PBEsol. These results are for that crystal, and the structure that is given is the one from which it began. The new cell is 3.6% smaller. In PBEsol the crystal has no gap, so it screens a steady field completely.", "The crystal has no gap in r²SCAN, and a separate run found one of 0.27 eV in HSE06.", "The remaining notes are on the crystal's structure and ground state.", "Only some starts reach its moments, and DFT often gives such a metal moments that the real one lacks, so this one's may not be real."]}, "run_times": {"this_property": ["PBEsol single point, 2 runs: 28 s (12 atoms, 72 k-points, spin-polarised) and 32 s (6 atoms, 1,176 k-points) on 4 vCPUs (Intel Xeon).", "PBEsol single point, 3 runs (12 atoms, 576 k-points): from 9 s to 31 s (spin-polarised) on 16 vCPUs, summing to 63 s.", "PBEsol relaxation, 2 runs (12 atoms): 11 s (576 k-points, 4 steps) and 13 s (225 k-points, 7 steps) on 16 vCPUs (AMD EPYC).", "PBEsol single point with band energies (6 atoms, 605 k-points, bands at 710 k-points): 11 s on 16 vCPUs (Intel Xeon).", "Together these used 30 vCPU-minutes."]}}